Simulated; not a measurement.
{"formula": "GaAl3Sb4", "space_group": "P-43m", "property": "point defect", "of": {"defect": "Sb on Al's site"}, "method": {"name": "HSE06 supercell at one k-point, with the atoms held where r²SCAN+rVV10 left them after a search in PBEsol, and corrected for its size", "program": "VASP 6.6.1, with our DFT code for the band gap and the permittivities, and pydefect 0.10.1 for the correction", "known_error": "This sort of defect wasn't checked systematically, but donors' levels deeper than 0.1 eV were 0.3 eV from measured ones on average, and anion vacancies' 0.5 eV."}, "notes": ["Charges from +2 to −2 were calculated, in a supercell of 48 atoms whose images lie 10.6 Å apart. There, at one mean-value k-point, away from Γ, VASP relaxed 16 defect structures with PBEsol, and then, with r²SCAN+rVV10, the best at each charge that the defect held. A relaxation stops, often at its first step in the second functional, once it is predicted to gain under 4 meV more in the first or 8 meV in the second, and that gain is counted. One that runs out of steps may have up to 50 meV left. The size correction (after Kumagai and Oba) uses a static permittivity of 12.5.", "Only the nearest neighbours are listed, so longer bonds may be left out.", "The remaining notes are on the crystal's structure and ground state.", "Without spin–orbit coupling, a narrow gap in r²SCAN+rVV10 of a compound of Sb, Te, Hg or Tl can be too wide as well as too narrow.", "With spin–orbit coupling a gap in r²SCAN+rVV10 is usually too narrow, so it needn't be nearer the real one than the gap without."], "structure": {"cell": {"a": 6.146}, "sites": [["Ga", "1a", 0, 0, 0], ["Al", "3c", 0, 0.5, 0.5], ["Sb", "4e", 0.2494, 0.2494, 0.2494]], "relaxed_in": "r²SCAN+rVV10", "starting_structure": "an ordered model of a disordered alloy, made by putting other elements into a structure from the Materials Project or the Crystallography Open Database and relaxing it with the learned potential PET-OMat"}, "values": {"host_band_gap_eV": 1.12, "stable_charges": [2, 1, 0], "transition_levels": [{"charges": "+2/+1", "above_valence_band_eV": 0.58, "below_conduction_band_eV": 0.55}, {"charges": "+1/0", "above_valence_band_eV": 0.94, "below_conduction_band_eV": 0.18}]}, "ground_state": {"method": "r²SCAN+rVV10", "program": "our DFT code", "energy_above_hull_meV_per_atom": 2, "magnetic_order": "none"}, "notes_on_the_results": {"notes": ["VASP then ran HSE06 on four of the defect's structures and on the perfect cell, with the atoms held. Those are the states that were stable in r²SCAN or might become so, and the hybrid hasn't tested any other charge. The valence-band top is the perfect cell's highest level, moved by r²SCAN's step from its k-point to the true top, and the gap of 1.1 eV is HSE06's by our DFT code. These values leave out spin–orbit coupling, which narrows the ground state's gap by 0.21 eV.", "As the Fermi level rises through the gap, the defect's charge goes from +2 to +1, then 0. (+2/+1) lies 0.58 eV above the valence-band top and 0.55 eV below the conduction-band bottom. (+1/0) lies 0.94 eV above the valence-band top and 0.18 eV below the conduction-band bottom. No negative state was found to be stable in the gap.", "Counting from the valence-band top, the study from r²SCAN+rVV10's energies, in the same gap, has (+2/+1) at 0.48 eV; (+1/0) at 0.85 eV.", "At a charge of +2, it has 4 Sb at 2.84 Å, where Al had 4 Sb at 2.66 Å. At a charge of +1, with one unpaired electron and 80% of the atoms' spin on five Sb, it has 4 Sb at 2.88 Å, where Al had 4 Sb at 2.66 Å. At a charge of 0, it has 4 Sb at 2.93 Å, where Al had 4 Sb at 2.66 Å."]}, "run_times": {"this_property": ["Our DFT code, r²SCAN single point, 2 runs (8 atoms): 5 s (54 k-points) and 8 s (256 k-points) on 4 vCPUs (AMD EPYC).", "Our DFT code, r²SCAN single point with band energies, 3 runs (8 atoms, 5×5×5 k-mesh): from 6 s (bands at 4 k-points) to 11 s (bands at 36 k-points) on 4 vCPUs (AMD EPYC), summing to 23 s.", "Our DFT code, HSE06 single point (8 atoms, 54 k-points): 17 s on 16 vCPUs (AMD EPYC).", "Our DFT code, r²SCAN DFPT Γ-point phonons, permittivity and Born charges with their ground state (8 atoms, 5×5×5 k-mesh, 7×7×7 k-mesh for the density and further k-points of its own for the field's response): 27 s on 16 vCPUs (AMD EPYC).", "pydefect, finite-size charge corrections, 18 runs: 2 to 3 s each on 4 vCPUs (AMD EPYC), summing to 42 s.", "Its runs, timed or not, include those on the perfect crystal, and the semilocal search for the defect's structures."]}}